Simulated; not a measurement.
{"material": "amorphous In₃₅Sn₃₅Ge₃₀ oxide", "nominal_atomic_percent": {"Ge": 10.62, "In": 12.39, "O": 64.6, "Sn": 12.39}, "how_its_cells_were_made": "The learned potential PET-MAD-S 1.6 cooled 6 melts of about 97 atoms (starting temperature 3500 to 4000 K) at 78 to 88 K/ps, with its pressure corrected to DFT's, to 45% of their starting temperature, and then to 300 K in a few ps. VASP, in r²SCAN+rVV10 without spin, then relaxed each glass's atoms and volume at 0 K. Springs kept the hot anions from pairing. So fast a quench leaves more disorder than a real glass has, and the composition may really crystallise or unmix.", "cell": "Number 4 of 6. One cell's values scatter about the glass's.", "atoms_in_the_cell": {"Ge": 10, "In": 12, "O": 62, "Sn": 12}, "structure": {"method": "A learned potential's quench, last relaxed in r²SCAN+rVV10 by our DFT code.", "cubic_cell_side_angstrom": 10.8, "positions_angstrom": {"Ge": [[1.36, 1.18, 8.47], [5.49, 10.44, 10.79], [0.67, 9.31, 2.94], [9.29, 7.47, 2.35], [9.13, 2.29, 9.09], [6.78, 4.56, 3.75], [2.18, 5.01, 3.05], [6.45, 6.82, 8.93], [9.21, 1.66, 2.27], [4.4, 1.88, 4.46]], "In": [[2.17, 9.52, 0.01], [8.64, 2.42, 5.67], [0.54, 3.29, 0.28], [7.52, 6.94, 6.07], [3.83, 2.8, 10.18], [5.91, 1.61, 7.97], [1.94, 1.5, 2.56], [8.08, 4.76, 0.71], [8.59, 9.77, 0.16], [2.54, 5.23, 8.57], [1.78, 2.99, 5.76], [9.35, 10.2, 4.99]], "O": [[10.57, 3.25, 5.16], [6.52, 0.32, 1.26], [1.71, 10.3, 8.91], [4.86, 0.94, 9.79], [6.64, 5.8, 10.36], [8.65, 1.13, 3.86], [3.99, 3.08, 5.75], [2.39, 2.56, 8.64], [3.52, 4.98, 10.37], [8.38, 3.94, 4.09], [8.2, 8.09, 1.18], [0.31, 9.17, 6.41], [0.3, 7.67, 2.16], [1.33, 10.4, 1.71], [6.18, 5.46, 5.1], [0.44, 8.33, 10.34], [9.51, 0.53, 1.01], [9.97, 6.89, 8.5], [9.67, 9.1, 3.26], [9.28, 3.55, 10.33], [5.31, 3.51, 0.74], [2.56, 7.61, 0.9], [1.41, 4.9, 1.47], [6.67, 5.29, 2.19], [3.84, 5.66, 6.99], [9.32, 3.34, 7.69], [9.48, 9.74, 8.96], [7.89, 2.76, 1.71], [2.22, 2.13, 0.57], [2.76, 1.05, 4.66], [1.05, 5.79, 4.15], [10.73, 2.56, 2.22], [6.76, 9.6, 9.9], [4.19, 1.52, 2.68], [9.7, 5.91, 1.25], [1.23, 4.6, 7.07], [4.06, 9.82, 0.8], [5.63, 0.79, 5.03], [5.47, 7.79, 6.13], [4.98, 3.38, 8.45], [2.09, 7.43, 8.18], [5.28, 7.44, 1.27], [6.77, 2.88, 6.5], [5.82, 3.07, 3.7], [6.72, 5.61, 7.65], [10.74, 1.64, 9.43], [7.76, 1.25, 9.08], [8.81, 6.57, 3.78], [4.84, 7.51, 9.03], [7.57, 7.9, 8.09], [9.3, 5.73, 6.19], [2.34, 3.38, 3.65], [0.49, 10.74, 4.16], [5.96, 10.43, 7.37], [8.82, 0.54, 6.66], [3.7, 5.86, 2.76], [0.7, 5.07, 9.76], [7.68, 9.08, 5.69], [3.51, 9.5, 6.39], [2.21, 8.82, 3.78], [1.2, 1.09, 6.73], [5.06, 9.13, 3.6]], "Sn": [[4.94, 5.58, 0.89], [1.86, 10.23, 5.55], [5.55, 9.66, 5.43], [0.79, 6.57, 0.49], [10.04, 5.07, 4.46], [7.81, 9.93, 7.88], [3.87, 7.68, 7.29], [0.28, 8.54, 8.33], [10.28, 5.11, 7.85], [5.39, 4.36, 6.73], [5.98, 2.08, 1.93], [3.86, 8.17, 2.42]]}}, "density": {"method": "The volume that VASP's r²SCAN+rVV10 gave after the learned potential's quench.", "known_error": "It was 4% from the measured density (root mean square) in 45 oxide glasses and dense films.", "g_per_cm3": 5.96}, "thermal_conductivity": {"method": "Calculated by the harmonic theory of Allen and Feldman, in r²SCAN+rVV10 without spin, by our plane-wave PAW DFT code. That relaxed the cell's atoms again at its volume, to 0.003 eV/Å, and found its force constants by perturbation theory, at 500 eV and Γ. They were interpolated to 4×4×4 wavevectors, with the long-ranged forces of the Born charges. A mode's diffusivity sums its couplings to the others by the heat flux, and we gave that sum's delta function a Gaussian's standard deviation of 1.1 meV, which is four spacings of the lower half of the modes. The modes have Bose–Einstein statistics, and the structure is frozen at every temperature. Anharmonicity, the long free paths of sound waves, any electrons' heat and a film's interfaces are left out.", "known_error": "It usually reads low, and it failed its check on films. For about 55 bulk oxide glasses at room temperature, it gave a median 0.8 of the measured value, and 0.65 to 1.1 for eight in ten. About a quarter of those were measured as diffusivities, which we multiplied by our own heat capacities. For 19 oxide and nitride films the median was 0.8 too, but that range was 0.5 to 1.6, and it predicted the changes between one laboratory's films no better than assuming none. In–Zn and In–Ga–Zn oxides read 0.45 to 0.75, and no oxide of Hf or Zr could be checked. Other temperatures are nearly unchecked, and the cold values can be much lower still, as Si₃N₄'s was at 100 K.", "at_300_k_w_per_m_k": 0.69, "along_x_y_and_z_at_300_k_w_per_m_k": [0.669, 0.692, 0.71], "by_temperature_w_per_m_k": {"100 K": 0.397, "150 K": 0.516, "200 K": 0.596, "250 K": 0.651, "300 K": 0.69, "400 K": 0.739, "500 K": 0.767, "600 K": 0.783}}, "dielectric_response": {"method": "Perturbation theory in r²SCAN+rVV10 by our DFT code, on a shifted 2×2×2 mesh, with the ions' part from the harmonic modes at Γ. One soft mode can dominate that part in a cell.", "known_error": "These weren't themselves checked against measurements. In 356 oxide cells both constants were a median 2% above those of a method in VASP, whose static constant erred by about 25% against measured oxides. That one was 1.6 to 1.8 times too high for five of nine films with much La or Zr, and only 0.4 to 0.6 of the four highest measured constants, those of Nb₂O₅, SrTa₂O₆, LaLuO₃ and a bismuth borate.", "electronic_dielectric_constant": 3.94, "static_dielectric_constant": 12.4, "mean_born_charges_e": {"Ge": 3.49, "In": 3.35, "O": -1.99, "Sn": 4.03}}, "run_times": ["r²SCAN+rVV10 relaxation, perturbation theory with a field and Allen–Feldman sums in our DFT code (96 atoms): 608 s on 16 vCPUs (AMD EPYC)."]}